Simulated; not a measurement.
{"fragment": "CCHC(O)CHCC", "formula": "C6H2O", "face": "Mo(110)", "about": "Part of a network of reactions for the thermal atomic layer deposition of Mo on itself. The slab was cut from the crystal at rev-vdW-DF2's lattice (a = 3.149 Å), and is 6.7 Å thick, with its lowest 50% of atoms held. In rev-vdW-DF2's tests of this slab with Cl, CO and an adatom, a finer k-mesh than the energies' moved an energy of adsorption by up to 0.03 eV (1.5%), a wider cell (where the site was the same) by 0.02 eV (0.8%), and more held layers by 0.02 eV (0.9%), where the percentages are of those energies' mean size. ", "method": "Plane-wave PAW DFT. rev-vdW-DF2 made the structures and vibrations, from starts that learned potentials proposed, and r²SCAN+rVV10, optB88-vdW and RPBE are single points on those structures. optB88-vdW is close kin to rev-vdW-DF2, so their agreement shows little, and RPBE has no dispersion, so it binds large fragments too weakly. A star marks what is adsorbed. Each fragment is alone in its cell on a clean face, where a film that grows is crowded and rough. Energies are electronic, with no zero-point energy unless they say so. The slab is Mo64, with its lowest 32 atoms held, in a cell of 1.12 nm² by 22.5 Å, with a dipole correction. Its k-mesh is 2×2 shifted for structures and 3×3 for energies, which are extrapolated from a Gaussian smearing of 0.2 eV. Each energy had a search for lower electronic states. rev-vdW-DF2's also tested for a magnet, and the other methods have spin only where it found one. Free molecules and solids were relaxed in rev-vdW-DF2 too, in cells and meshes of their own, and each method has one cutoff for them and the slab. Atoms count as bonded within 1.22 times the sum of their covalent radii plus 0.1 Å, and hollows of different stacking aren't told apart. Wavenumbers are with the slab held still, so by the reduced mass the stretch of a bond to one of its atoms is too low, by up to about half where that atom is much the lighter.", "search": "The learned potential PET-MAD relaxed 112 starts, which were made by docking it at random sites. It then tried 96 changes to the lowest. Another learned potential relaxed 144 more starts. DFT relaxed 5 of the proposed structures.", "known_errors": ["Against 9 binding energies of H, O and small molecules on Ru, Rh and Ir, derived from measurements, the mean absolute error was 0.33 eV (29% of the mean size) in rev-vdW-DF2, 0.49 (43%) in r²SCAN+rVV10, 0.33 (29%) in optB88-vdW and 0.29 (25%) in RPBE. In rev-vdW-DF2, all of them were too strong. RPBE's error is mostly that of NH₃ and two alkanes, which it binds too weakly or not at all. In rev-vdW-DF2, 7 differences between them of over 0.2 eV (0.61 on average) were 25% off, and 100% had the right sign. So rev-vdW-DF2 missed our pass mark (0.2 eV and 25%, with differences under 50% off and 85% right in sign). Trends between faces are barely tested. No measured case had a halogen, a precursor or a large ligand, or was on Mo or a compound.", "A random 75 early fragments were searched again, about three times as hard and from another seed. In rev-vdW-DF2 that found a state over 0.1 eV lower (3% of a mean formation energy) in 6 of them, by at most 0.8 eV. The larger ones among them had had about 50 to 65 starts on PET-MAD, where later ones have 112."], "first_starts_that_became_something_else_on_PET-MAD": {"cyclo[C(O)CHCCCCH]*": 5, "cyclo[CCCH(C(CHC)(O))]*": 1, "cyclo[C(CHCC)(O)CCH]*": 1, "CHCC(O)CHCC*": 1, "others": 2}, "formation_energy_eV": {"reaction": "6 CH4(g) + H2O(g) → CCHC(O)CHCC* + 12 H2(g)", "rev-vdW-DF2": 4.86, "r²SCAN+rVV10": 5.52, "optB88-vdW": 4.96, "RPBE": 7.24, "range": "2.38 eV, 42% of their mean size (0.66 eV without RPBE)", "signs": "agree"}, "in_rev-vdW-DF2": {"bonded": "C to 3 Mo (×3); C to 1 Mo (×3); O to 2 Mo", "bonds_to_the_slab_Å": {"C1–Mo(s)": [2.03, 2.2, 2.24], "C2–Mo(s)": [2.25, 2.25, 2.38], "C3–Mo(s)": [2.3], "C5–Mo(s)": [2.6], "O6–Mo(s)": [2.08, 2.17], "C7–Mo(s)": [2.32], "C9–Mo(s)": [2.03, 2.18, 2.29]}, "own_bonds_Å": {"C1–C2": 1.38, "C2–C3": 1.45, "C3–H4": 1.09, "C3–C5": 1.42, "C5–O6": 1.38, "C5–C7": 1.46, "C7–H8": 1.09, "C7–C9": 1.44}, "bader_charge_e": -2.8, "bader_charges_e": {"C1": -0.69, "C2": -0.52, "C3": -0.1, "H4": 0.08, "C5": 0.42, "O6": -1.08, "C7": -0.13, "H8": 0.06, "C9": -0.83}, "work_function_eV": {"clean": 4.84, "with_it": 4.64}, "d_band_centre_of_the_bonded_atoms_when_clean_eV": -0.21, "largest_move_of_a_slab_atom_Å": 0.21, "wavenumbers_cm-1": "195 213 285 321 335 363 388 414 419 472 500 536 561 583 664 702 741 842 899 1112 1129 1176 1270 1362 1433 3031 3088", "poses_and_their_eV_above_it_on_the_structures_mesh": [["C to 3 Mo (×3); C to 1 Mo (×3); O to 2 Mo", 0.0], ["C to 3 Mo (×3); C to 1 Mo (×3); O to 3 Mo", 0.09], ["C to 3 Mo (×3); C to 1 Mo (×3); O to 2 Mo", 0.11], ["C to 3 Mo (×3); C to 2 Mo (×2); C to 1 Mo; O to 2 Mo", 0.21], ["C to 3 Mo (×2); C to 2 Mo (×3); C to 1 Mo; O to 1 Mo", 0.52]], "structure_Å": "C1 0.00 0.00 1.40; C2 1.16 -0.72 1.58; C3 1.99 -1.67 2.29; H4 2.86 -1.37 2.88; C5 1.63 -3.04 2.12; O6 0.33 -3.20 1.69; C7 2.40 -4.28 2.25; H8 3.15 -4.36 3.05; C9 1.95 -5.38 1.45; Mo(s) -0.41 -1.83 0.19; Mo(s) -1.32 0.84 0.12; Mo(s) 1.47 0.89 0.03; Mo(s) 2.47 -1.72 0.04; Mo(s) 0.46 -4.42 0.01; Mo(s) 3.29 -4.31 0.11; Mo(s) 1.47 -6.84 0.13"}, "run_times": ["a search for a fragment's poses with the learned potential PET-MAD (73 atoms): 461 s on 16 vCPUs (AMD EPYC).", "relaxations with a learned potential, and not DFT (73 atoms): 12 s on one shared H100.", "rev-vdW-DF2 relaxation of a slab, 6 runs (64 to 73 atoms): 29 to 449 s each on 16 vCPUs (AMD EPYC, Intel Xeon).", "rev-vdW-DF2 single point on a slab, with a search for lower electronic states, 4 runs (64 to 73 atoms): 19 to 319 s each on 16 vCPUs (AMD EPYC).", "r²SCAN+rVV10 single point on a slab, with a search for lower electronic states, 2 runs (64 to 73 atoms): 123 to 172 s each on 16 vCPUs (AMD EPYC, Intel Xeon).", "optB88-vdW single point on a slab, with a search for lower electronic states, 2 runs (64 to 73 atoms): 37 to 54 s each on 16 vCPUs (AMD EPYC).", "RPBE single point on a slab, with a search for lower electronic states, 2 runs (64 to 73 atoms): 32 to 46 s each on 16 vCPUs (AMD EPYC).", "rev-vdW-DF2 force constants of an adsorbate by finite differences in the DFT code, 2 runs (73 atoms): 595 to 1,262 s each on 16 vCPUs (Intel Xeon)."]}